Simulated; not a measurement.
{"formula": "MnPt12Sn3", "space_group": "P4/mmm", "property": "magnetic ground state among collinear orders", "method": {"name": "r²SCAN", "program": "dft", "known_error": "On metals of V to Ni other than oxides and halides in our tests, it told rightly whether a magnet has a net moment or is an antiferromagnet in 82 of 96, made strong magnets' net moments 14% too large on average, and gave moments to 13 of 22 that have no magnetic order. Its competing phases and elements may have used any of our builds. Put on one zero, their energies agreed within 0.13 meV per atom in nine of ten, but about one magnetic run in fifty ended in another state."}, "notes": ["The moments are spins alone, and a site's is that within a sphere whose radius is about 0.4 of its atom's shortest bond.", "A label such as Pt1 counts that element's sites, in the structure's order.", "The values with spin–orbit coupling rest on a further run, with no atom moved and the spins started along c. All the others leave it out.", "The polarisation is averaged over about 0.1 eV.", "Moments that are too large can reverse the polarisation's sign, as they do in iron.", "In our tests r²SCAN made most magnetic metals' net moments too large, a few by over half. A weak moment can be several times too large, and even a large one may not be real."], "caution": "Some of these results are doubtful; see the notes after them.", "structure": {"cell": {"a": 3.993, "c": 16.038}, "sites": [["Mn", "1a", 0, 0, 0], ["Pt", "1c", 0.5, 0.5, 0], ["Pt", "1d", 0.5, 0.5, 0.5], ["Pt", "2h", 0.5, 0.5, 0.2482], ["Pt", "4i", 0, 0.5, 0.1194], ["Pt", "4i", 0, 0.5, 0.3735], ["Sn", "1b", 0, 0, 0.5], ["Sn", "2g", 0, 0, 0.2433]], "relaxed_in": "r²SCAN", "starting_structure": "a calculated one from the Alexandria database"}, "values": {"magnetic_order": "ferromagnetic", "kind_of_order_is_decided_in_this_method": false, "net_moment_μB_per_formula_unit": 5.16, "magnetisation_T": 0.24, "site_moments_μB": {"Mn": 4.18, "Pt1": 0.19, "Pt3": 0.06, "Pt4": 0.15}, "spin_polarisation_at_fermi_level_percent": 6, "with_spin_orbit": {"sizes_of_spin_moments_μB": {"Mn": 4.17, "Pt": {"from": 0.01, "to": 0.21}}, "net_spin_moment_μB_per_formula_unit": 5.2}, "without_it_on_the_same_k_points": {"sizes_of_spin_moments_μB": {"Mn": 4.17, "Pt": {"from": 0.03, "to": 0.24}}, "net_spin_moment_μB_per_formula_unit": 5.43}, "list_of_orders": [{"order": "spins opposed in half of the Mn–Mn pairs at 3.99 Å, all at 5.65 Å and all at 16.04 Å", "energy_meV_per_magnetic_atom": -1.4}, {"order": "spins opposed in none of the Mn–Mn pairs at 3.99 Å, none at 5.65 Å and all at 16.04 Å", "energy_meV_per_magnetic_atom": -1.2}, {"order": "spins opposed in half of the Mn–Mn pairs at 3.99 Å, all at 5.65 Å and none at 16.04 Å", "energy_meV_per_magnetic_atom": -0.5}, {"order": "parallel spins", "energy_meV_per_magnetic_atom": 0}, {"order": "spins opposed in all of the Mn–Mn pairs at 3.99 Å, none at 5.65 Å and all at 16.04 Å", "energy_meV_per_magnetic_atom": 47}]}, "ground_state": {"method": "r²SCAN", "program": "dft", "energy_above_hull_meV_per_atom": 5}, "notes_on_the_results": {"notes": ["By their coarse meshes of k-points, the list's energies can be several meV off.", "The magnetic order is undecided, since the lowest states are too close to rank with confidence. One of them has opposed spins and no net moment, and the values are for another.", "This is the lowest state found from seven collinear starts. The list's distances and energies, per Mn, are from rougher runs with fewer k-points, on the structure relaxed from parallel spins. With the full k-points, and relaxed only where that promised a gain, the best other state lies 1.6 meV per Mn higher. The list leaves out further states, from +26 up."]}}